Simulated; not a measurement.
{"material": "amorphous La₄₆Hf₃₇Zr₁₇ oxide", "family": "amorphous high-κ oxides", "design": {"base": "La", "second": "Hf", "second_percent": 37, "third": "Zr", "third_percent": 17, "fourth": null, "fourth_percent": 0, "nitrogen": 0}, "nominal_atomic_percent": {"Hf": 13.36, "La": 16.61, "O": 63.9, "Zr": 6.14}, "method": "One cell of this glass, which learned potentials quenched from the melt and DFT then relaxed. One cell's values scatter about the glass's. Springs kept the hot anions from pairing. So fast a quench leaves more disorder than a real glass has, and the composition may really crystallise or unmix. VASP then calculated the cells in r²SCAN+rVV10 at one k-point, without spin. A cell counts as relaxed if no force is over 0.15 eV/Å. A learned potential proposes how the ions follow a strain or a field, and directions in which it slides are pinned. That can leave one cell's modulus a fifth too high. The moduli are Voigt's averages, an upper bound. Neighbours are counted within 1.32 times the cation's usual distance to its three nearest anions, and their means are over the cations. The mean bond length averages each kind of bond's median. The formation energy is from the elements' crystals and molecules, whose runs had their own cutoff and k-meshes, with no correction. The electrons' responses are plain r²SCAN's. The spectrum is of independent electrons on a finer mesh, with the empty bands raised by HSE06's shift. Tauc's line is fitted where α is 30,000 to 200,000 per cm, and no gap is given where it ends well below the cells' lowest transitions. The index is at 633 nm, from ε∞ in a finite field, with that spectrum's dispersion.", "check_against_measurements": {"summary": "Against measurements on dense films and bulk glasses of oxides and oxynitrides, this method's mean error, and its root-mean-square error in a change, were: density 1% low and 5% (45 cases); Young's modulus 18% low and 21% (29 cases); index 1% high and 3% (34 cases); dielectric constant κ 3% low and 37% (76 cases); Tauc gap 13% low and 23% (31 cases, and 1 with no value). Over amorphous materials of all sorts, they were 1% high and 2% for 50 bond lengths, and 1% high and 13% for 53 coordination numbers. No formation energy or thermal conductivity was compared.", "properties": {"density": {"bar": "met", "least_change_taken_as_resolved": "12%"}, "Young's modulus": {"bar": "missed, with an error in a change of 21% (23% among films), against a bar of 11% and 64% for predicting no change", "least_change_taken_as_resolved": "26%"}, "refractive index": {"bar": "missed, with an error in a change of 4.1% among films, against a bar of 3.5% and 19% for predicting no change", "least_change_taken_as_resolved": "7%"}, "dielectric constant κ": {"bar": "missed, with an error in a change of 37% (45% among films), against a bar of 15% and 90% for predicting no change", "least_change_taken_as_resolved": "57%"}, "Tauc gap": {"bar": "missed, with an error in a change of 23%, against a bar of 9% and 39% for predicting no change", "least_change_taken_as_resolved": "26%"}, "mean bond length": {"bar": "missed, with an error in a change of 2.7% among films, against a bar of 2% and 22% for predicting no change", "least_change_taken_as_resolved": "4%"}, "mean coordination number": {"bar": "missed, with an error in a change of 13% (15% among films), against a bar of 10% and 69% for predicting no change", "least_change_taken_as_resolved": "17%"}}}, "known_limit": "In the comparison with measurements, five of nine films with much La or Zr had a calculated κ of 1.6 to 1.8 times the measured one, though two of LaLuO₃ had a third too little. So a rise in κ that comes from adding either may not be real.", "atoms_in_the_cell": {"Hf": 13, "La": 16, "O": 62, "Zr": 6}, "density_g_per_cm3": 7.219, "youngs_modulus_gpa": 116.955, "mean_coordination": 6.571, "mean_bond_length_angstrom": 2.285, "formation_energy_ev_per_atom": -3.763, "static_dielectric_constant": 19.536, "refractive_index": 2.077, "tauc_gap_ev": 5.234, "bulk_modulus_gpa": 121.147, "shear_modulus_gpa": 43.669, "electronic_dielectric_constant": 4.187, "hse06_gap_between_levels_at_gamma_ev": 4.977, "failures": [], "structure_from_the_learned_potential": {"cubic_cell_side_angstrom": 11.247, "positions_angstrom": {"Hf": [[4.397, 7.526, 7.518], [5.727, 2.336, 8.461], [8.562, 8.697, 5.34], [5.598, 5.66, 1.97], [2.191, 4.255, 1.254], [8.744, 2.416, 9.529], [2.656, 5.496, 4.696], [0.279, 3.417, 7.158], [5.534, 8.821, 10.38], [7.554, 0.529, 0.742], [3.188, 7.224, 0.273], [8.689, 8.355, 8.607], [6.353, 5.5, 9.69]], "La": [[5.947, 5.433, 5.26], [2.967, 10.659, 8.637], [0.649, 1.804, 10.623], [6.167, 10.719, 6.44], [4.994, 8.64, 3.62], [10.631, 11.117, 7.201], [0.751, 2.526, 3.741], [3.001, 4.695, 9.017], [8.537, 2.152, 4.987], [10.012, 10.609, 3.026], [8.578, 3.733, 1.526], [8.203, 7.751, 1.296], [5.115, 2.023, 3.411], [10.648, 5.819, 10.492], [0.72, 7.154, 7.184], [10.374, 5.968, 3.901]], "O": [[7.774, 4.208, 8.921], [3.429, 9.197, 10.754], [5.19, 3.761, 9.995], [9.19, 10.232, 8.969], [7.16, 7.627, 9.947], [2.544, 3.209, 10.708], [4.853, 1.039, 9.674], [9.534, 6.507, 8.48], [0.395, 10.583, 1.02], [3.179, 5.993, 6.747], [0.791, 0.114, 3.747], [4.168, 6.242, 3.523], [7.554, 3.923, 6.039], [9.666, 5.944, 1.539], [0.637, 2.943, 1.388], [3.36, 10.448, 2.85], [9.468, 0.884, 10.838], [9.909, 8.173, 10.555], [0.74, 5.028, 8.479], [5.061, 9.317, 8.453], [4.131, 3.926, 4.827], [8.397, 6.616, 5.523], [4.181, 10.035, 5.398], [9.811, 3.668, 3.542], [6.954, 9.482, 4.438], [2.763, 0.612, 0.05], [5.604, 1.112, 1.333], [6.423, 6.135, 7.72], [2.072, 2.632, 7.92], [7.513, 8.873, 7.116], [1.644, 3.841, 5.621], [2.996, 1.521, 4.674], [6.399, 4.067, 2.879], [9.565, 8.312, 3.536], [10.308, 4.838, 6.349], [3.913, 5.402, 0.866], [4.735, 3.761, 7.426], [6.463, 1.286, 5.054], [0.621, 10.826, 9.474], [7.365, 2.293, 11.009], [10.515, 2.196, 8.493], [5.15, 7.709, 0.902], [2.591, 8.367, 7.91], [6.533, 10.194, 11.215], [6.752, 6.927, 2.98], [9.867, 3.672, 10.731], [1.103, 6.785, 4.989], [1.683, 5.872, 11.08], [1.632, 10.822, 6.633], [7.52, 1.535, 8.08], [6.974, 5.495, 0.421], [3.521, 2.903, 1.881], [9.21, 10.747, 5.302], [10.14, 8.643, 6.915], [4.489, 6.698, 9.576], [2.191, 8.173, 1.619], [5.172, 7.594, 5.731], [1.524, 4.873, 3.085], [10.821, 1.991, 5.833], [8.358, 1.259, 2.457], [4.515, 1.167, 7.186], [8.875, 10.059, 1.077]], "Zr": [[10.286, 10.167, 10.704], [3.402, 2.691, 6.341], [4.261, 2.005, 0.074], [2.356, 10.17, 1.177], [8.497, 5.324, 7.114], [2.475, 10.882, 4.81]]}}, "structure_relaxed_by_dft": {"cubic_cell_side_angstrom": 11.184, "positions_angstrom": {"Hf": [[4.023, 7.788, 7.152], [5.917, 2.384, 8.507], [8.633, 8.563, 5.283], [5.337, 5.361, 1.637], [2.262, 4.455, 1.383], [8.902, 2.365, 9.19], [2.73, 5.7, 4.734], [0.471, 3.155, 7.344], [5.309, 8.641, 10.17], [7.459, 0.448, 0.456], [3.035, 7.397, 0.775], [8.552, 8.146, 8.523], [6.221, 5.488, 9.435]], "La": [[6.221, 5.57, 4.869], [2.857, 10.679, 8.841], [0.57, 1.738, 10.889], [6.274, 10.694, 6.414], [4.876, 8.618, 3.432], [10.629, 10.893, 7.241], [0.804, 2.636, 3.909], [3.028, 4.829, 9.128], [8.581, 2.136, 5.301], [9.836, 10.648, 2.937], [8.504, 3.619, 1.63], [7.91, 7.645, 1.158], [5.178, 2.0, 3.39], [10.543, 5.709, 10.482], [0.638, 7.002, 7.178], [10.496, 6.07, 3.567]], "O": [[7.518, 4.022, 8.804], [3.258, 8.912, 10.643], [5.146, 3.705, 10.091], [9.032, 10.031, 8.931], [7.059, 7.516, 9.875], [2.42, 3.277, 10.819], [4.63, 1.14, 9.501], [9.576, 6.369, 8.36], [0.251, 10.709, 1.074], [2.893, 6.033, 6.9], [1.149, 11.114, 3.599], [3.586, 6.176, 2.647], [7.382, 3.935, 5.842], [9.452, 5.856, 1.469], [0.746, 3.037, 1.597], [3.804, 10.864, 3.112], [9.384, 0.796, 10.656], [9.762, 7.994, 10.493], [0.713, 4.877, 8.535], [4.889, 9.38, 8.312], [4.215, 4.214, 4.828], [8.826, 6.411, 5.428], [4.097, 9.629, 5.674], [9.78, 3.7, 3.697], [6.848, 9.052, 4.461], [2.756, 0.668, 0.358], [5.69, 1.306, 1.206], [6.813, 6.2, 7.564], [2.335, 2.622, 7.985], [7.433, 8.74, 6.993], [1.616, 3.984, 5.778], [3.067, 1.713, 4.812], [6.443, 4.039, 2.809], [9.502, 8.323, 3.405], [9.635, 3.555, 7.41], [3.793, 5.548, 0.181], [4.891, 4.006, 7.659], [6.672, 1.001, 4.702], [0.593, 10.497, 9.5], [7.177, 1.891, 10.236], [10.857, 1.761, 8.657], [5.106, 7.658, 0.858], [2.315, 8.48, 7.757], [6.325, 10.068, 11.014], [6.419, 6.695, 2.822], [9.74, 3.532, 10.655], [1.075, 6.881, 4.956], [1.377, 6.152, 0.486], [1.73, 11.001, 6.74], [7.664, 1.464, 7.655], [6.832, 5.392, 0.255], [4.012, 3.491, 1.775], [9.177, 10.578, 5.257], [10.06, 8.552, 6.901], [4.605, 6.782, 8.995], [2.457, 8.648, 2.216], [4.347, 7.067, 5.165], [1.494, 4.827, 3.277], [10.961, 1.822, 5.864], [8.406, 1.263, 2.136], [4.865, 1.47, 6.917], [8.686, 9.926, 1.036]], "Zr": [[10.176, 10.002, 10.634], [3.61, 2.986, 6.414], [4.248, 2.134, 0.011], [2.191, 10.573, 1.84], [8.437, 5.14, 7.106], [2.681, 10.961, 5.021]]}}, "run_times": ["melt and quench on the learned potential PET-MAD-S 1.6 (with VASP's single points, to correct its pressure), 6 runs (97 atoms): 4,386 to 8,925 s each on 4 vCPUs (AMD EPYC, Intel Xeon).", "r²SCAN+rVV10 relaxation in VASP, 6 runs (97 atoms): 465 to 2,498 s each on 16 vCPUs (AMD EPYC, Intel Xeon).", "r²SCAN response to a field in VASP, 4 runs (97 atoms): 2,237 to 3,232 s each on 16 vCPUs (AMD EPYC).", "r²SCAN+rVV10 force constants in VASP, 4 runs (97 atoms): 808 to 2,597 s each on 16 vCPUs (AMD EPYC).", "r²SCAN+rVV10 elastic constants in VASP, 6 runs (97 atoms): 1,424 to 5,225 s each on 16 vCPUs (AMD EPYC, Intel Xeon).", "HSE06 levels in VASP, 4 runs (97 atoms): 305 to 517 s each on 16 vCPUs (AMD EPYC).", "r²SCAN optical spectrum in VASP, 4 runs (97 atoms): 1,058 to 1,561 s each on 16 vCPUs (AMD EPYC)."]}